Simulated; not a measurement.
{"fragment": "Al(CH3CH(CH2)CH3)2Cp", "formula": "AlC13H23", "abbreviations": {"CH3CH(CH2)CH3": "isobutyl, C4H9", "Cp": "cyclopentadienyl, C5H5"}, "face": "θ-CuAl₂(101)", "about": "Part of a network of reactions for the thermal atomic layer deposition of CuAl2 on itself. The slab was cut from the crystal at rev-vdW-DF2's lattice (a = 6.044, c = 4.870 Å), and is 6.3 Å thick, with its lowest 42% of atoms held and Al and Cu outermost. In rev-vdW-DF2 its surface energy is 20% above that of the lowest face that was tried, (001), at chemical potentials midway between those of the film's equilibria with its two neighbouring solids. In rev-vdW-DF2's tests of this slab with Cl, CO and an adatom, a finer k-mesh than the energies' moved an energy of adsorption by up to 0.03 eV (2.5%), a wider cell (where the site was the same) by 0.01 eV (1.1%), and more held layers by 0.11 eV (10.4%), where the percentages are of those energies' mean size. By rev-vdW-DF2's static energies this ending would take up more Al even at the film's Al-poor limit, so a lone fragment here binds to a face that would probably be partly covered. The film is taken to be this form of the crystal, though it may grow in another, or be amorphous.", "method": "Plane-wave PAW DFT. rev-vdW-DF2 made the structures and vibrations, from starts that learned potentials proposed, and r²SCAN+rVV10, optB88-vdW and RPBE are single points on those structures. optB88-vdW is close kin to rev-vdW-DF2, so their agreement shows little, and RPBE has no dispersion, so it binds large fragments too weakly. A star marks what is adsorbed. Each fragment is alone in its cell on a clean face, where a film that grows is crowded and rough. Energies are electronic, with no zero-point energy unless they say so. The slab is Al64Cu32, with its lowest 40 atoms held, in a cell of 1.88 nm² by 25 Å, with a dipole correction. Its k-mesh is 2×2 shifted for structures and 2×2 shifted for energies, which are extrapolated from a Gaussian smearing of 0.2 eV. Each energy had a search for lower electronic states. rev-vdW-DF2's also tested for a magnet, and the other methods have spin only where it found one. Free molecules and solids were relaxed in rev-vdW-DF2 too, in cells and meshes of their own, and each method has one cutoff for them and the slab. Atoms count as bonded within 1.22 times the sum of their covalent radii plus 0.1 Å, and hollows of different stacking aren't told apart. Wavenumbers are with the slab held still, so by the reduced mass the stretch of a bond to one of its atoms is too low, by up to about half where that atom is much the lighter.", "search": "The learned potential PET-MAD relaxed 112 starts, which were made by docking it at random sites. It then tried 96 changes to the lowest. Another learned potential relaxed 144 more starts. DFT relaxed 4 of the proposed structures.", "known_errors": ["Against 9 binding energies of H, O and small molecules on Ru, Rh and Ir, derived from measurements, the mean absolute error was 0.33 eV (29% of the mean size) in rev-vdW-DF2, 0.49 (43%) in r²SCAN+rVV10, 0.33 (29%) in optB88-vdW and 0.29 (25%) in RPBE. In rev-vdW-DF2, all of them were too strong. RPBE's error is mostly that of NH₃ and two alkanes, which it binds too weakly or not at all. In rev-vdW-DF2, 7 differences between them of over 0.2 eV (0.61 on average) were 25% off, and 100% had the right sign. So rev-vdW-DF2 missed our pass mark (0.2 eV and 25%, with differences under 50% off and 85% right in sign). Trends between faces are barely tested. No measured case had a halogen, a precursor or a large ligand, or was on Mo or a compound.", "In all 26 whole reactions that were checked against tabulated enthalpies (of metal halides, carbonyls and RuO₄), all four methods put the way from the gaseous precursor to the film too far uphill, by a mean 1.6 to 1.9 eV a molecule (47% to 57% of the mean size). Their spread doesn't show this error, and how it's shared among the steps is unknown.", "A random 75 early fragments were searched again, about three times as hard and from another seed. In rev-vdW-DF2 that found a state over 0.1 eV lower (3% of a mean formation energy) in 6 of them, by at most 0.8 eV. The larger ones among them had had about 50 to 65 starts on PET-MAD, where later ones have 112."], "first_starts_that_became_something_else_on_PET-MAD": {"Al(CH3CH(CH2)CH3)(Cp)* + CH3CH(CH2)CH3*": 3, "Al(CH3CH(CH2)CH3)(C6H6)* + CH3CH2CH3*": 1}, "adsorption_energy_eV": {"reaction": "Al(CH3CH(CH2)CH3)2Cp(g) → Al(CH3CH(CH2)CH3)2(Cp)*", "rev-vdW-DF2": -1.44, "r²SCAN+rVV10": -1.61, "optB88-vdW": -1.57, "RPBE": 0.26, "range": "1.87 eV, 153% of their mean size (0.17 eV without RPBE)", "signs": "differ, but only by RPBE's"}, "formation_energy_eV": {"reaction": "Al(solid) + 13 CH4(g) → Al(CH3CH(CH2)CH3)2(Cp)* + 14.5 H2(g)", "rev-vdW-DF2": 9.46, "r²SCAN+rVV10": 10.65, "optB88-vdW": 9.09, "RPBE": 13.11, "range": "4.02 eV, 38% of their mean size (1.56 eV without RPBE)", "signs": "agree"}, "desorption": {"about": "Whole, by detailed balance with an ideal gas, assuming that every collision sticks with no barrier, on 15 sites a nm². It may react sooner. The adsorbate's atoms vibrate harmonically on a rigid slab, with imaginary modes and those under 50 cm⁻¹ raised to that, which understates the entropy of what is loosely bound.", "°C": [200, 300, 400], "rev-vdW-DF2_zero_point_change_on_adsorbing_eV": -0.02, "free_energy_of_adsorption_at_10_Pa_eV": {"rev-vdW-DF2": [0.03, 0.34, 0.63], "r²SCAN+rVV10": [-0.14, 0.16, 0.46], "optB88-vdW": [-0.1, 0.2, 0.5]}, "log10_rate_constant_per_s": {"rev-vdW-DF2": [4.1, 6.7, 8.4], "r²SCAN+rVV10": [2.3, 5.1, 7.1], "optB88-vdW": [2.7, 5.5, 7.4], "range": [1.8, 1.6, 1.3]}, "unbound_at_this_structure_or_too_weakly_bound_for_a_rate_in": ["RPBE"]}, "in_rev-vdW-DF2": {"bonded": "Al to 1 Al and 1 Cu; C to 1 Al (×2)", "bonds_to_the_slab_Å": {"Al1–Cu(s)": [2.56], "Al1–Al(s)": [2.92], "C34–Al(s)": [2.25], "C36–Al(s)": [2.38]}, "own_bonds_Å": {"Al1–C2": 2.0, "C2–C5": 1.53, "C5–C7": 1.53, "C5–C11": 1.53, "Al1–C15": 2.01, "C15–C18": 1.54, "C18–C20": 1.53, "C18–C24": 1.53, "Al1–C30": 2.35, "C28–C30": 1.43, "C30–C32": 1.42, "C32–C34": 1.41, "C28–C36": 1.4, "C34–C36": 1.46}, "bader_charge_e": -0.28, "bader_charges_e": {"Al1": 2.0, "C2": -0.64, "C5": 0.08, "C7": 0.02, "C11": 0.02, "C15": -0.67, "C18": 0.09, "C20": 0.02, "C24": 0.02, "C28": -0.05, "C30": -0.29, "C32": -0.05, "C34": -0.36, "C36": -0.24}, "work_function_eV": {"clean": 4.58, "with_it": 4.38}, "d_band_centre_of_the_bonded_atoms_when_clean_eV": -3.3, "largest_move_of_a_slab_atom_Å": 0.3, "wavenumbers_cm-1": "35 38 44 55 57 66 79 81 89 103 114 116 129 132 162 183 204 223 240 242 247 268 277 299 342 375 378 407 413 553 565 586 607 634 661 708 755 768 802 809 821 824 847 877 892 899 928 930 939 940 969 992 996 1008 1037 1045 1047 1050 1108 1144 1146 1152 1157 1187 1191 1227 1280 1297 1298 1305 1338 1343 1347 1352 1362 1364 1376 1384 1404 1421 1428 1430 1433 1438 1444 1445 1450 1454 2796 2844 2864 2874 2895 2910 2913 2919 2922 2931 2975 2980 2981 2987 2988 2990 2992 3000 3038 3074 3082 3128 3138", "poses_and_their_eV_above_it_on_the_structures_mesh": [["Al to 1 Al and 1 Cu; C to 1 Al (×2)", 0.0], ["Al to 1 Al and 1 Cu; C to 1 Al (×2)", 0.23]], "structure_Å": "Al1 0.00 0.00 2.22; C2 -1.80 0.12 3.09; H3 -1.66 -0.05 4.18; H4 -2.39 -0.75 2.73; C5 -2.65 1.39 2.90; H6 -2.79 1.53 1.80; C7 -1.96 2.64 3.44; H8 -1.79 2.55 4.52; H9 -2.58 3.54 3.26; H10 -0.99 2.82 2.96; C11 -4.04 1.24 3.51; H12 -4.56 0.35 3.12; H13 -4.67 2.12 3.31; H14 -3.96 1.12 4.61; C15 1.60 1.11 2.73; H16 2.39 0.88 1.99; H17 1.33 2.17 2.52; C18 2.21 1.05 4.14; H19 2.46 0.00 4.38; C20 1.22 1.55 5.21; H21 0.95 2.60 5.01; H22 0.29 0.96 5.21; H23 1.67 1.49 6.21; C24 3.51 1.86 4.21; H25 3.97 1.80 5.21; H26 3.32 2.92 3.98; H27 4.24 1.49 3.47; C28 1.91 -2.33 2.79; H29 2.83 -1.76 2.93; C30 0.63 -1.98 3.32; H31 0.47 -1.28 4.14; C32 -0.30 -2.97 2.93; H33 -1.35 -3.01 3.19; C34 0.38 -3.92 2.13; H35 0.00 -4.91 1.88; C36 1.78 -3.51 2.06; H37 2.60 -4.08 1.63; Cu(s) -0.11 -0.67 -0.24; Al(s) -0.15 1.79 -0.09; Al(s) 0.54 -2.97 0.10"}, "run_times": ["a search for a fragment's poses with the learned potential PET-MAD (133 atoms): 1,150 s on 16 vCPUs (AMD EPYC).", "relaxations with a learned potential, and not DFT (133 atoms): 46 s on one shared H100.", "rev-vdW-DF2 relaxation of a slab, 5 runs (96 to 133 atoms): 142 to 676 s each on 16 vCPUs (AMD EPYC, Intel Xeon).", "rev-vdW-DF2 single point on a slab, with a search for lower electronic states, 3 runs (96 to 133 atoms): 40 to 409 s each on 16 vCPUs (Intel Xeon).", "r²SCAN+rVV10 single point on a slab, with a search for lower electronic states, 2 runs (96 to 133 atoms): 136 to 201 s each on 16 vCPUs (AMD EPYC, Intel Xeon).", "optB88-vdW single point on a slab, with a search for lower electronic states, 2 runs (96 to 133 atoms): 31 to 97 s each on 16 vCPUs (AMD EPYC, Intel Xeon).", "RPBE single point on a slab, with a search for lower electronic states, 2 runs (96 to 133 atoms): 27 to 68 s each on 16 vCPUs (AMD EPYC, Intel Xeon).", "rev-vdW-DF2 force constants of an adsorbate by finite differences in the DFT code, 7 runs (133 atoms): 715 to 1,770 s each on 16 vCPUs (AMD EPYC, Intel Xeon)."]}